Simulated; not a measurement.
{"formula": "CuAsO2", "space_group": "C2", "property": "relaxed structure and formation energy", "method": {"name": "r²SCAN", "program": "dft", "known_error": "On oxides and halides in our tests, it missed measured formation enthalpies by 0.07 eV per atom and volumes by 1% on average. Its competing phases and elements may have used any of our builds. Put on one zero, their energies agreed within 0.13 meV per atom in nine of ten, but about one magnetic run in fifty ended in another state."}, "notes": ["A learned potential took the relaxation's first steps, and DFT finished it. No distortion of lower symmetry was looked for, except any that an order of spins or orbitals brings, so the crystal may be unstable against one.", "The hull is built from a list of measured and predicted phases of these elements, in the same method. Most of those were relaxed by a learned potential and then loosely by DFT, which in a few left the potential's cell as it was.", "In our tests the cohesive energies of 22 transition metals missed by 0.4 eV per atom on average, and a compound carries its elements' errors in proportion.", "A label such as O1 counts that element's sites, in the structure's order.", "The formation energy is relative to fcc Cu, black As (not its usual form) and O₂ molecules.", "r²SCAN binds monovalent Cu in oxides too weakly against divalent Cu and the metal, by about 0.1 eV for each Cu atom in our test against measurement. So it makes Cu₂O unstable against CuO and Cu, though the real one is stable.", "r²SCAN puts Cu's and Ag's filled d levels too high, so such a compound's gap is typically 0.8 to 1.5 eV too narrow, and can close."], "values": {"formation_energy_eV_per_atom": -0.915, "energy_above_hull_meV_per_atom": 73, "cohesive_energy_eV_per_atom": 4.03, "band_gap_eV": 2.21, "gap_is_direct": false, "least_direct_gap_eV": 2.27, "density_g_per_cm3": 4.82, "volume_Å3_per_atom": 14.68, "magnetic_order": "none", "dimensions_of_bonding": 3, "is_polar": true, "nearest_neighbours_Å": {"As–O": 1.71, "Cu–O": 2.01}, "neighbours": {"Cu": "3 O (1 at 2.01, 1 at 2.04 and 1 at 2.13 Å) and 1 As at 2.23 Å [CuO₃As, with angles of 91 to 120°; 1 more As at 3.01 Å]", "As": "3 O (1 at 1.71 and 2 at 1.83 Å) and 1 Cu at 2.23 Å", "O1": "1 As at 1.71 Å and 2 Cu at 2.01 and 2.04 Å", "O2": "2 As at 1.83 Å (129° apart) and 1 Cu at 2.13 Å"}, "shortest_distances_of_other_pairs_Å": {"Cu–Cu": 3.37}, "lowest_mixture_of_other_formulas": [{"formula": "CuAs2O4", "space_group": "P4_2/mbc", "share_of_atoms": 0.875, "formation_energy_eV_per_atom": -1.13, "structure_is_from": "the Materials Project"}, {"formula": "Cu", "share_of_atoms": 0.125}], "energy_above_that_mixture_meV_per_atom": 73}, "structure": {"cell": {"a": 8.594, "b": 4.775, "c": 6.131, "beta": 111.03}, "sites": [["Cu", "4c", 0.1318, 0, 0.3233], ["As", "4c", 0.1462, 0.9941, 0.8204], ["O", "4c", 0.2426, 0.3825, 0.3442], ["O", "4c", 0.2411, 0.3423, 0.8921]], "relaxed_in": "r²SCAN", "before_relaxation": {"source": "a calculated one from the Alexandria database", "space_group": "C2", "cell": {"a": 8.649, "b": 4.935, "c": 6.219, "beta": 111.05}, "sites": [["Cu", "4c", 0.1363, 0, 0.3259], ["As", "4c", 0.1451, 0.9935, 0.8207], ["O", "4c", 0.2451, 0.375, 0.3461], ["O", "4c", 0.2471, 0.3338, 0.8931]]}}, "notes_on_the_results": {"notes": ["Through its 3 O, Cu shares corners with 2 Cu (Cu–O–Cu 112°) and 4 As. Through its 3 O, As shares corners with 4 Cu and 2 As (As–O–As 129°).", "Another structure of this formula, one built by analogy in space group P2_1/m, lies 108 meV per atom above the crystal.", "No moments survive from a start with parallel spins.", "The band gap is indirect, from the zone-boundary point k = (1, 0, 0) to a point near k = (0.5, 0, 0.22). The least direct gap lies at the zone-boundary point k = (1, 0, 0). Here k is in the reciprocal axes of the conventional cell."]}, "run_times": {"relaxation_and_ground_state": ["The learned potential PET-MAD, first guess at the structure, which DFT may not use (8 atoms): 12 s on 4 vCPUs (AMD EPYC).", "r²SCAN single point, 2 runs (8 atoms): 13 s (320 k-points) and 19 s (72 k-points, spin-polarised) on 4 vCPUs.", "r²SCAN relaxation (8 atoms, 72 k-points, 8 steps): 20 s on 4 vCPUs (Intel Xeon).", "r²SCAN single point with band energies, 2 runs (8 atoms, 72 k-points): 12 s (bands at 29 k-points) and 24 s (bands at 169 k-points) on 4 vCPUs (AMD EPYC).", "Together these used 6.7 vCPU-minutes."]}}